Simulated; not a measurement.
{"reaction": "CdH2 → CdH + H", "what": "Loss of H from cadmium dihydride as a radical, in the gas", "about": "Each species is calculated as one uncharged molecule in vacuum, in its lowest form found, whatever its form in a real solid, liquid or vapour. Molecules are chosen to fill series, and some have never been made.", "series": ["Loss of H from MH2 as a radical, in the gas", "Loss of X from CdX2 as a radical, in the gas"], "method": {"program": "The DFT code, in Gaussian basis sets, with all electrons and scalar relativity (X2C).", "structures": "Shapes, conformers and spins were searched with the learned potential OrbMol-v2. The lowest few of each spin were then relaxed in PBE0-D3(BJ), which also gave the harmonic vibrations. That used x2c-TZVPPall on C and H, and the energies' basis on other atoms.", "energies": "Single points on those structures, each with a search for lower electronic states, in x2c-TZVPPall (quadruple zeta from K on) with added diffuse functions, and with no counterpoise correction. Open shells are unrestricted, and so is a singlet where that lowers it. Each species has the spin that is lowest in ωB97M-V, which is the main method. ωB97M(2) is a double hybrid.", "CCSD(T)": "On restricted Hartree–Fock orbitals, in x2c-TZVPPall, plus MP2's change on going to x2c-QZVPPall with added diffuse functions. Hf to Hg instead have cc-pwCVTZ-PP and cc-pwCVQZ-PP, with core potentials. The valence is correlated, with any shells just under it, and the rest is frozen. It isn't extrapolated to a complete basis.", "thermal_terms": "An ideal gas at 1 bar, of rigid rotors with PBE0-D3(BJ)'s unscaled harmonic vibrations. The entropy of modes under about 100 cm⁻¹ is damped by Grimme's formula. Only one conformer counts, so entropies and free energies of floppy molecules are rough. All the methods share these terms, and the spin–orbit shift.", "charges_and_bond_orders": "Intrinsic charges and spin populations come from the DFT code's own form of intrinsic atomic orbitals, and bond orders are Wiberg–Mayer indices in similar orbitals.", "spin_orbit_coupling": "Its shift is that of self-consistent two-component PBE0, in a triple-zeta basis with spin–orbit core potentials on heavy atoms. A light degenerate radical has its first-order lowering instead, and a free F, Cl or Br atom has its hydride's shift plus that lowering (an atom's from the DFT code's built-in PBE atom)."}, "check_against_measurements": "On 36 measured main-group bond enthalpies (nearly all to H, halogens or alkyls, and none of them to Ga or In), ωB97M-V is off by a mean of 10 kJ/mol (3.1%), and passes the marks that were set beforehand. Its changes between like molecules are 18% off, and 40 of the 40 clear ones have the right sign. The other methods' mean errors are PBE0-D3(BJ) 4.7% on 39, r²SCAN-D4 5.4% on 39, ωB97M(2) 3.3%, CCSD(T) 3.3% on 38. Cases that the two ωB97M functionals were probably fitted to don't count for those.", "check_of_the_search": "Of 139 random reactions that were searched again, with 2.5 times the effort and other random starts, 0 of 263 species and 2 of 32 saddles came out over 4 kJ/mol lower. The largest fall in a barrier was 41 kJ/mol (13%). The reaction enthalpies moved by a mean of 0.1 kJ/mol (0.04%). That leaves out 1 whose repeat hadn't ended.", "products_less_reactants": {"enthalpy_at_298_K_kJ_per_mol": {"ωB97M-V": 308.3, "PBE0-D3(BJ)": 288.5, "r²SCAN-D4": 292.0, "ωB97M(2)": 300.8, "CCSD(T)": 303.3}, "agreement": "The 5 values agree on its sign. They span 20 kJ/mol, or 6% of ωB97M-V's.", "its_parts_kJ_per_mol": {"ωB97M-V electronic energy": 323.4, "spin–orbit shift": 0.2, "PBE0-D3(BJ) zero-point energy": -20.9, "heating to 298 K": 5.5}, "PBE0-D3(BJ)_entropy_at_298_K_J_per_mol_K": 118, "ωB97M-V_Gibbs_energy_at_1_bar_kJ_per_mol": {"298 K": 273, "500 K": 249, "700 K": 224}, "D3(BJ)_dispersion's_part_of_PBE0's_value_kJ_per_mol": 0.8}, "the_broken_bond_in_PBE0-D3(BJ)": {"ligand": "H", "distances_Å": {"Cd–H": 1.678}, "bond_order": 0.51, "relaxed_force_constant_N_per_m": 196, "ligand's_intrinsic_charge_e": -0.5, "ligand's_Bader_charge_e": -0.33, "electronic_energy_to_part_the_unrelaxed_fragments_kJ_per_mol": 306, "their_relaxation_afterwards_kJ_per_mol": {"the rest": -3, "the ligand": 0}}, "ceilings_on_the_rate": {"method": "A rough ceiling, as no path was searched: the equilibrium constant, times the rate at which the two products would rejoin if every collision of hard spheres 5 Å across did so, and at most kT/h. A barrier to rejoining, a change of spin or the need to line up makes the real rate lower, perhaps by powers of ten. It's the forward rate alone, in the high-pressure limit, so a small molecule at a reactor's pressure can be far slower, and a surface far faster. The rates aren't checked against measurements, and an error of 10 kJ/mol changes one 8-fold at 300 °C. The methods share their entropies, whose error can be tenfold too, and isn't in the spread.", "200 °C": {"log10_of_the_rate_per_s": {"ωB97M-V": -17.2, "PBE0-D3(BJ)": -15.1, "r²SCAN-D4": -15.4, "ωB97M(2)": -16.4, "CCSD(T)": -16.7}, "spread_across_methods_in_powers_of_ten": 2.2, "in_ωB97M-V": {"set_by": "the products' parting", "ΔH_kJ_per_mol": 310, "log10_of_the_prefactor_of_exp(−ΔH/RT)_per_s": 17.0}}, "300 °C": {"log10_of_the_rate_per_s": {"ωB97M-V": -11.3, "PBE0-D3(BJ)": -9.5, "r²SCAN-D4": -9.8, "ωB97M(2)": -10.6, "CCSD(T)": -10.9}, "spread_across_methods_in_powers_of_ten": 1.8, "in_ωB97M-V": {"set_by": "the products' parting", "ΔH_kJ_per_mol": 311, "log10_of_the_prefactor_of_exp(−ΔH/RT)_per_s": 17.0}}, "400 °C": {"log10_of_the_rate_per_s": {"ωB97M-V": -7.1, "PBE0-D3(BJ)": -5.6, "r²SCAN-D4": -5.9, "ωB97M(2)": -6.5, "CCSD(T)": -6.7}, "spread_across_methods_in_powers_of_ten": 1.5, "in_ωB97M-V": {"set_by": "the products' parting", "ΔH_kJ_per_mol": 311, "log10_of_the_prefactor_of_exp(−ΔH/RT)_per_s": 17.0}}}, "species": [{"species": "CdH2", "name": "cadmium dihydride", "formula": "H2Cd", "spin": "singlet", "starts_relaxed": {"by the learned potential": 8, "by DFT, until clearly higher": 3}, "in_PBE0-D3(BJ)": {"bonds_to_the_centre": [{"ligand": "H", "count": 2, "distances_Å": {"Cd–H": 1.678}, "bond_order": 0.51, "relaxed_force_constant_N_per_m": 196, "ligand's_intrinsic_charge_e": -0.5}], "angles_degrees": {"H–Cd–H": [180]}, "centre's_charge_e": {"intrinsic": 0.99, "Bader": 0.65}, "dipole_moment_D": 0.0, "highest_filled_level_eV": -7.82, "orbital_gap_eV": 6.98, "zero_point_energy_kJ_per_mol": 29.4, "entropy_at_298_K_J_per_mol_K": 209, "strongest_harmonic_infrared_bands_[cm⁻¹,km/mol]": [[632, 286], [1820, 372]], "atoms_Å": "Cd 0.000 0.000 0.000; H 1.564 -0.180 0.581; H -1.563 0.181 -0.581"}}, {"species": "CdH", "name": "cadmium monohydride", "formula": "HCd", "spin": "doublet", "⟨S²⟩_in_ωB97M-V": 0.758, "starts_relaxed": {"by the learned potential": 8, "by DFT, until clearly higher": 1}, "in_PBE0-D3(BJ)": {"bonds_to_the_centre": [{"ligand": "H", "count": 1, "distances_Å": {"Cd–H": 1.769}, "bond_order": 0.59, "relaxed_force_constant_N_per_m": 120, "ligand's_intrinsic_charge_e": -0.52}], "centre's_charge_e": {"intrinsic": 0.52, "Bader": 0.29}, "centre's_intrinsic_spin_population": 0.53, "dipole_moment_D": 0.71, "highest_filled_level_eV": -5.34, "orbital_gap_eV": 2.91, "zero_point_energy_kJ_per_mol": 8.5, "entropy_at_298_K_J_per_mol_K": 212, "strongest_harmonic_infrared_bands_[cm⁻¹,km/mol]": [[1427, 196]], "atoms_Å": "Cd 0.000 0.000 0.000; H -1.372 0.459 1.017"}}, {"species": "H", "name": "hydrogen atom", "formula": "H", "smiles": "[H]", "spin": "doublet", "⟨S²⟩_in_ωB97M-V": 0.75}], "run_times": ["search over shapes, conformers and spins, with the learned potential OrbMol-v2, 2 runs (2 to 3 atoms): 9 to 13 s each on 4 vCPUs (AMD EPYC).", "PBE0-D3(BJ) relaxations and vibrations, in the DFT code, 3 runs (1 to 3 atoms): 4 to 37 s each on 4 vCPUs (AMD EPYC, Intel Xeon).", "single points in four functionals, with PBE0's charges and bond orders, in the DFT code, 3 runs (1 to 3 atoms): 7 to 28 s each on 4 vCPUs (AMD EPYC, Intel Xeon).", "PBE0 single points without and with spin–orbit coupling, in the DFT code, 3 runs (1 to 3 atoms): 3 to 12 s each on 4 vCPUs (AMD EPYC).", "CCSD(T) in a triple-zeta basis, and MP2 in a quadruple-zeta one, in the DFT code, 3 runs (1 to 3 atoms): 2 to 17 s each on 4 vCPUs (AMD EPYC).", "PBE0-D3(BJ) single points of the two unrelaxed fragments, in the DFT code (2 atoms): 7 s on 4 vCPUs (AMD EPYC)."]}